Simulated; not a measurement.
{"formula": "LaMgZn2Si2", "space_group": "P-3m1", "property": "electric field gradients and quadrupole couplings", "method": {"name": "r²SCAN", "program": "dft", "known_error": "In our tests on 74 crystals, 83 quadrupole couplings of various elements lay typically 10% from the measured ones, and within 25% four times in five, though small ones can be far off."}, "notes": ["The gradients are for atoms at rest. Vzz is the tensor's principal value of largest size. A coupling is the size of eQVzz/h, for the isotope's tabulated quadrupole moment Q (Stone, IAEA, INDC(NDS)-0833, 2021)."], "caution": "Some of these results are doubtful; see the notes after them.", "values": {"sites": {"La": {"Vzz_1e21_V_per_m2": -0.77, "asymmetry": 0.0, "Vzz_axis": "along c", "isotope": "139La", "quadrupole_coupling_size_MHz": 3.83, "highest_NQR_line_MHz": 0.821}, "Mg": {"Vzz_1e21_V_per_m2": -0.36, "asymmetry": 0.0, "isotope": "25Mg", "quadrupole_coupling_size_MHz": 1.71, "highest_NQR_line_MHz": 0.513}, "Zn": {"Vzz_1e21_V_per_m2": 4.88, "asymmetry": 0.0, "isotope": "67Zn", "quadrupole_coupling_size_MHz": 14.4, "highest_NQR_line_MHz": 4.32}, "Si": {"Vzz_1e21_V_per_m2": -0.79, "asymmetry": 0.0}}}, "structure": {"cell": {"a": 4.306, "c": 7.138}, "sites": [["La", "1a", 0, 0, 0], ["Mg", "1b", 0, 0, 0.5], ["Zn", "2d", "1/3", "2/3", 0.316], ["Si", "2d", "1/3", "2/3", 0.7212]], "relaxed_in": "r²SCAN", "starting_structure": "a calculated one from the Alexandria database"}, "ground_state": {"method": "r²SCAN", "program": "dft", "energy_above_hull_meV_per_atom": 67, "magnetic_order": "none"}, "notes_on_the_results": {"notes": ["At Mg, Zn and Si, a coarser mesh of k-points may change the gradient by up to a quarter, or by 0.04 × 10²¹ V/m² where it is small."]}, "run_times": {"this_property": ["r²SCAN single point with electric field gradients (6 atoms, 4,356 k-points): 18 s on 16 vCPUs (AMD EPYC).", "r²SCAN single point with electric field gradients (6 atoms, 2,025 k-points): 23 s on 4 vCPUs (AMD EPYC).", "Together these used 6.3 vCPU-minutes."]}}